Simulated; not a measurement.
{"formula": "Tb2OsB6", "space_group": "Pbam", "property": "Bader charges", "method": {"name": "r²SCAN, with Bader's analysis of the density", "program": "our DFT code", "known_error": "In our tests on ten compounds of lanthanides with 4f in the core, our DFT code's charge on the lanthanide was 0.03 to 0.08 e higher than VASP's, and no other element's differed by more."}, "notes": ["Sites are numbered by element in the order of the structure's list, and are given only where an element's atoms differ by 0.05 e or more.", "A Bader charge is not an oxidation state: in a salt it's usually smaller, and in an alloy it also counts how the atoms share the space.", "Our own script averages the atoms' charges, and gives any maximum of the density on a bond between two like atoms of a non-metal or metalloid to those atoms.", "Electrons between the atoms, as in an electride, count as an atom's unless the density has a maximum there.", "The values leave out spin–orbit coupling.", "The remaining notes are on the crystal's structure and ground state.", "Tb is calculated as trivalent, with its 4f electrons held in the core, so their moment and levels are left out. Its PAW file is pslibrary's, regenerated with an added f projector that was set by agreement with VASP.", "The ground state's values with spin–orbit coupling are our DFT code's without it, plus the changes that VASP finds in r²SCAN, since our DFT code can't add it with our PAW files that hold 4f electrons in the core."], "structure": {"cell": {"a": 9.18, "b": 11.543, "c": 3.67}, "sites": [["Tb", "4g", 0.0558, 0.1264, 0], ["Tb", "4g", 0.1772, 0.4136, 0], ["Os", "4g", 0.1375, 0.6783, 0], ["B", "4h", 0.0155, 0.2869, 0.5], ["B", "4h", 0.0538, 0.5676, 0.5], ["B", "4h", 0.1129, 0.9686, 0.5], ["B", "4h", 0.1326, 0.8137, 0.5], ["B", "4h", 0.21, 0.2324, 0.5], ["B", "4h", 0.2466, 0.58, 0.5]], "relaxed_in": "r²SCAN", "starting_structure": "a calculated one from the Materials Project"}, "values": {"mean_charges_e": {"Tb": 1.63, "Os": -0.12, "B": -0.52}, "charges_of_unlike_sites_e": {"Tb1": 1.55, "Tb2": 1.71, "B1": -0.5, "B2": -0.44, "B3": -0.8, "B4": -0.44, "B5": -0.5, "B6": -0.47}, "mean_basin_volumes_Å3": {"Tb": 13.7, "Os": 16.1, "B": 9.0}}, "ground_state": {"method": "r²SCAN", "program": "our DFT code", "energy_above_hull_meV_per_atom": 0, "magnetic_order_without_4f_moments": "none"}, "run_times": {"this_property": ["Our DFT code, r²SCAN single point with Bader charges (36 atoms, 240 k-points): 37 s on 16 vCPUs (AMD EPYC)."]}}